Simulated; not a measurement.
{"formula": "RbSrCl3", "space_group": "Pnma", "property": "effective masses", "method": {"name": "r²SCAN+rVV10 without spin–orbit coupling or phonons, as the bare bands' conductivity masses, averaged over each edge's carriers at 300 K", "program": "The DFT code and BoltzTraP2 26.3.1", "known_error": "We have no test on bands as narrow as its holes', whose masses depend strongly on the functional, and whose real carriers often hop as small polarons, while in our tests the electrons' masses of 12 semiconductors were 8% off HSE06's."}, "notes": ["A carrier's mass is the harmonic mean over directions.", "The distance to the next band is the least at one k-point, among the states within 0.1 eV of the edge.", "A density-of-states mass gives the effective density of states at 300 K, and can lie under the conductivity mass where a band isn't parabolic.", "The remaining notes are on the crystal's structure and ground state.", "The gap of a halide in r²SCAN+rVV10 is typically 25 to 35% too narrow, by our tests."], "values": {"electron_mass_mₑ": 0.43, "electron_masses_by_direction_mₑ": {"along a": 0.43, "along c": 0.43, "along b": 0.44}, "electron_density_of_states_mass_mₑ": 0.42, "effective_density_of_conduction_states_at_300_K_per_cm3": 6.9e+18, "conduction_bottom_at": "Γ", "distance_to_the_next_conduction_band_eV": 0.86, "hole_mass_mₑ": 14, "hole_masses_by_direction_mₑ": {"along b": 8.9, "along c": 20, "along a": 20}, "hole_density_of_states_mass_mₑ": 12, "effective_density_of_valence_states_at_300_K_per_cm3": 1.1e+21, "valence_top_at": "Γ", "distance_to_the_next_valence_band_eV": 0.0}, "structure": {"cell": {"a": 7.98, "b": 10.88, "c": 7.514}, "sites": [["Rb", "4c", 0.0733, 0.25, 0.4746], ["Sr", "4a", 0, 0, 0], ["Cl", "4c", 0.4646, 0.25, 0.6088], ["Cl", "8d", 0.1981, 0.5558, 0.6918]], "relaxed_in": "r²SCAN+rVV10", "starting_structure": "a calculated one from the Materials Cloud three-dimensional crystals database, as copied in the data set Massive Atomic Diversity"}, "ground_state": {"method": "r²SCAN+rVV10", "program": "dft", "energy_above_hull_meV_per_atom": 33, "magnetic_order": "none"}, "run_times": {"this_property": ["r²SCAN+rVV10 single point with band energies, 6 runs (20 atoms, 3×3×3 k-mesh): from 7 s (bands at 7 k-points) to 34 s (bands at 320 k-points) on 16 vCPUs (AMD EPYC), summing to 2.2 min.", "r²SCAN+rVV10 single point with band energies (20 atoms, 3×3×3 k-mesh, bands at 1 k-point): 14 s on 4 vCPUs (AMD EPYC).", "BoltzTraP2, band interpolation and Boltzmann transport (20 atoms, 19 bands, 270 irreducible k-points): 10 s on 4 vCPUs (AMD EPYC).", "Together these used 38 vCPU-minutes."]}}